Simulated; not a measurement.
{"material": "ZrSi on ZnSe(110)", "family": "semiconductors under one contact", "design": {"semiconductor": "ZnSe", "face": "(110)", "contact": "ZrSi"}, "name": "ZrSi on ZnSe(110)", "semiconductor": "ZnSe", "semiconductor_face": "(110)", "contact": "ZrSi", "contact_structure": "FeB type", "contact_space_group": "Pnma", "spin": "none, so any magnetic order is left out", "terminating_element": null, "segregated_element": null, "method": "Periodic cells of alternating semiconductor and contact, each with two interfaces and its own orientation of the contact, which takes the strain. The learned potential PET-MAD chose each cell's endings and arrangement. Our DFT code then relaxed all but the semiconductor's middle in r²SCAN (PAW, 480 eV). A barrier joins r²SCAN's Fermi level to the bulk's HSE06 band edges through the electrostatic potential in that middle, with spin–orbit coupling in the valence edge. It and the interface energy are means of the cell's two interfaces. The interface energy is against the bulk semiconductor and the strained contact, whose strain energy is the learned potential's, at the chemical potentials given, which are in the middle of any range that is left free, and against the pure element for any added atoms. That with no reservoir has each cell at the potentials that favour it least, of those that the two crystals allow. A relaxation has settled once its forces are under 0.12 eV/Å and the next step promises under 0.03 eV, or once they are under 0.35 eV/Å and two steps have gained under 0.03 eV.", "check_against_measurements": {"summary": "The calculated electron barriers were compared with 84 published values, for cleanly laid metals and a few silicides on 16 semiconductors, and their difference between two semiconductors under one contact was 0.42 eV off (root mean square), or 0.38 eV without two partly finished cases. Diamond, SiC, GaN and ZnO were then set aside, as their barriers had been 0.6 to 1.2 eV off in separate checks of changing the contact, and on the other eleven it was 0.30 eV off, against 0.58 eV for predicting none, with barriers that were 0.16 eV too low on average, and nearly 0.4 eV on ZnS, ZnTe and CdTe. The difference between two contacts on one III–V crystal was worse than predicting none, and so was that between two nitrides or other such compounds on Si or Ge. On Ge, counting a later comparison, six of the seven contacts that were calculated under 0.35 eV measure 0.49 to 0.60. The ordered alloys, InAs, GaSb, AlSb, AlP, BP, BAs, BeTe, CdSe, the polar faces of CdS, compound contacts on any of these but Si and Ge, hole barriers, interface energies and the effect of changing the face are unchecked.", "properties": {"electron barrier": {"bar": "missed, with an error in a change of 0.42 eV, against a bar of 0.40 and 1.50 for predicting no change, once two partly finished cases are counted", "least_change_taken_as_resolved": "0.45 eV"}}, "failed": {"a barrier's change between two contacts on one III–V crystal": "an error in a change of 0.22 eV, against a bar of 0.40 and 0.17 for predicting no change", "a barrier's change between two nitrides or other such compounds on Si or Ge": "an error in a change of 0.36 eV, against a bar of 0.40 and 0.26 for predicting no change"}}, "notes": ["every interface is clean and at 0 K; the search lets the outer 3 to 4 Å of each crystal mix, which for a reactive metal can take up most or all of the contact, as that may be only 11 Å thick", "the search is short and can miss the lowest arrangement, and the barriers have no image lowering or band bending", "the k-mesh is shifted to leave out the zone's centre, so states at a band's very edge aren't sampled; a negative barrier means that the Fermi level lies in the band, and its size is rough", "VASP supplied the band edges' small steps from the k-mesh to the true extrema, and the spin–orbit shift"], "caution": "Some of these results are doubtful; see the notes after them.", "electron_barrier_eV": 0.54, "hole_barrier_eV": 1.75, "hse06_band_gap_eV": 2.29, "interface_energy_J_per_m2": -0.48, "interface_energy_with_no_reservoir_J_per_m2": 0.96, "values_are": "means over the cells", "cells_without_a_result": 0, "barrier_standard_error_eV": 0.55, "barrier_standard_error_is": "from the difference between a cell's two interfaces", "chemical_potentials_against_the_elements_eV": {"Zn": -0.85, "Se": -0.85, "Zr": -0.99, "Si": -0.99}, "cells": [{"contact_face": "(100)", "contact_strains_percent": [6.6, 5.7], "area_angstrom2": 45.4, "formula": "Se29Si17Zn24Zr21", "electron_barrier_eV": 0.54, "hole_barrier_eV": 1.75, "interface_energy_J_per_m2": -0.48, "rough_electron_barriers_at_the_semiconductors_upper_and_lower_faces_from_the_field_in_its_middle_eV": [0.0, 1.09], "k_mesh": [4, 4, 1], "largest_force_eV_per_angstrom": 0.092, "relaxation_settled": true, "thickest_mixed_layer_angstrom": 1.4, "contact_atoms": 38, "contact_atoms_over_3.6_angstrom_from_the_semiconductors": 27, "structure_from_the_learned_potential": {"lattice_angstrom": [[4.007, 5.667, 0.0], [-4.007, 5.667, 0.0], [-1.925, 2.619, 43.485]], "species": ["Si", "Si", "Zr", "Zr", "Zr", "Zr", "Si", "Se", "Se", "Se", "Zr", "Zn", "Se", "Se", "Zn", "Se", "Zn", "Se", "Zn", "Zn", "Zn", "Se", "Se", "Se", "Se", "Zn", "Zn", "Se", "Se", "Zn", "Zn", "Se", "Se", "Zn", "Zn", "Se", "Se", "Zn", "Zn", "Se", "Se", "Zn", "Zn", "Se", "Se", "Zn", "Zn", "Se", "Se", "Zn", "Zn", "Se", "Se", "Zn", "Zn", "Zn", "Zn", "Se", "Se", "Se", "Se", "Zr", "Zr", "Zr", "Zr", "Si", "Si", "Si", "Si", "Zr", "Zr", "Zr", "Zr", "Si", "Si", "Si", "Si", "Zr", "Zr", "Zr", "Zr", "Si", "Si", "Si", "Si", "Zr", "Zr", "Zr", "Zr", "Si", "Si"], "cartesian_positions_angstrom": [[1.914, 7.349, -18.158], [-2.089, 7.343, -18.155], [-2.132, 4.593, -17.506], [1.958, 4.598, -17.498], [-0.078, 7.309, -16.159], [-0.111, 1.9, -16.141], [0.022, 4.6, -15.738], [-0.151, 10.273, -15.63], [-2.067, 7.308, -14.195], [1.936, 7.444, -14.171], [-1.983, 4.551, -14.151], [-1.985, 8.637, -12.121], [-0.083, 4.312, -12.087], [0.095, 9.983, -12.044], [2.0, 8.426, -11.786], [-2.008, 7.188, -10.089], [-0.092, 5.664, -10.032], [2.003, 6.958, -9.94], [0.088, 11.327, -10.011], [-2.003, 8.516, -8.015], [2.005, 8.487, -8.003], [-0.02, 4.253, -8.027], [0.018, 9.916, -8.013], [-2.004, 7.084, -6.011], [2.004, 7.084, -6.011], [0.0, 0.0, -6.011], [0.0, 5.667, -6.011], [0.0, 9.918, -4.007], [0.0, 4.25, -4.007], [-2.004, 8.501, -4.007], [-2.004, 2.834, -4.007], [-2.004, 7.084, -2.004], [2.004, 7.084, -2.004], [0.0, 0.0, -2.004], [0.0, 5.667, -2.004], [0.0, 9.918, 0.0], [0.0, 4.25, 0.0], [-2.004, 8.501, 0.0], [-2.004, 2.834, 0.0], [-2.004, 7.084, 2.004], [2.004, 7.084, 2.004], [0.0, 0.0, 2.004], [0.0, 5.667, 2.004], [0.0, 9.918, 4.007], [0.0, 4.25, 4.007], [2.004, 2.834, 4.007], [-2.004, 2.834, 4.007], [-2.004, 7.084, 6.011], [2.004, 7.084, 6.011], [0.0, 0.0, 6.011], [0.0, 5.667, 6.011], [0.002, 4.19, 7.953], [0.002, 9.858, 7.953], [-2.001, 8.444, 8.058], [2.006, 8.444, 8.057], [0.009, 11.325, 9.81], [0.006, 5.658, 9.81], [-2.001, 7.128, 10.204], [2.006, 7.127, 10.204], [-0.009, 4.298, 11.845], [-0.009, 9.965, 11.845], [-0.011, 1.477, 12.546], [-0.003, 7.144, 12.545], [1.995, 4.357, 13.703], [-2.013, 4.354, 13.703], [-2.01, 7.085, 14.395], [1.997, 7.086, 14.4], [-0.011, 8.586, 15.054], [-0.01, 2.918, 15.054], [-0.011, 5.762, 15.936], [-0.009, 11.43, 15.936], [1.995, 8.572, 16.971], [-2.012, 8.57, 16.97], [1.994, 5.795, 17.875], [-2.015, 5.796, 17.877], [-0.009, 9.93, 18.433], [-0.006, 4.262, 18.432], [-0.007, 7.134, 19.35], [-0.011, 1.468, 19.351], [-2.009, 4.3, 20.368], [1.995, 4.304, 20.369], [1.997, 7.091, 21.29], [-2.009, 7.097, 21.282], [-0.01, 8.63, 21.843], [-0.008, 2.961, 21.85], [-0.021, 5.746, 22.756], [0.006, 11.415, 22.752], [1.991, 8.61, 23.77], [-2.006, 8.596, 23.777], [1.997, 5.734, 24.656], [-2.014, 5.775, 24.702]]}, "structure_relaxed_in_r2scan": {"lattice_angstrom": [[4.007, 5.667, 0.0], [-4.007, 5.667, 0.0], [-1.919, 2.624, 43.42]], "species": ["Si", "Si", "Zr", "Zr", "Zr", "Zr", "Si", "Se", "Se", "Se", "Zr", "Zn", "Se", "Se", "Zn", "Se", "Zn", "Se", "Zn", "Zn", "Zn", "Se", "Se", "Se", "Se", "Zn", "Zn", "Se", "Se", "Zn", "Zn", "Se", "Se", "Zn", "Zn", "Se", "Se", "Zn", "Zn", "Se", "Se", "Zn", "Zn", "Se", "Se", "Zn", "Zn", "Se", "Se", "Zn", "Zn", "Se", "Se", "Zn", "Zn", "Zn", "Zn", "Se", "Se", "Se", "Se", "Zr", "Zr", "Zr", "Zr", "Si", "Si", "Si", "Si", "Zr", "Zr", "Zr", "Zr", "Si", "Si", "Si", "Si", "Zr", "Zr", "Zr", "Zr", "Si", "Si", "Si", "Si", "Zr", "Zr", "Zr", "Zr", "Si", "Si"], "cartesian_positions_angstrom": [[1.913, 7.329, -18.135], [-2.103, 7.327, -18.137], [-2.161, 4.575, -17.536], [1.983, 4.57, -17.521], [-0.103, 7.338, -16.132], [-0.125, 1.915, -16.111], [0.037, 4.626, -15.782], [-0.133, 10.305, -15.613], [-2.064, 7.311, -14.167], [1.934, 7.45, -14.154], [-1.933, 4.574, -14.197], [-1.981, 8.659, -12.128], [-0.086, 4.3, -12.067], [0.097, 9.979, -12.033], [1.991, 8.43, -11.782], [-2.008, 7.185, -10.076], [-0.1, 5.658, -10.049], [2.001, 6.955, -9.928], [0.089, 11.323, -10.03], [-2.004, 8.516, -8.034], [2.003, 8.49, -8.018], [-0.019, 4.254, -8.013], [0.017, 9.919, -8.001], [-2.004, 7.084, -6.011], [2.004, 7.084, -6.011], [0.0, 0.0, -6.011], [0.0, 5.667, -6.011], [0.0, 9.918, -4.007], [0.0, 4.25, -4.007], [-2.004, 8.501, -4.007], [-2.004, 2.834, -4.007], [-2.004, 7.084, -2.004], [2.004, 7.084, -2.004], [0.0, 0.0, -2.004], [0.0, 5.667, -2.004], [0.0, 9.918, 0.0], [0.0, 4.25, 0.0], [-2.004, 8.501, 0.0], [-2.004, 2.834, 0.0], [-2.004, 7.084, 2.004], [2.004, 7.084, 2.004], [0.0, 0.0, 2.004], [0.0, 5.667, 2.004], [0.0, 9.918, 4.007], [0.0, 4.25, 4.007], [2.004, 2.834, 4.007], [-2.004, 2.834, 4.007], [-2.004, 7.084, 6.011], [2.004, 7.084, 6.011], [0.0, 0.0, 6.011], [0.0, 5.667, 6.011], [0.001, 4.189, 7.944], [0.001, 9.856, 7.944], [-2.003, 8.435, 8.091], [2.005, 8.435, 8.091], [0.002, 11.311, 9.83], [-0.0, 5.644, 9.83], [-2.004, 7.126, 10.198], [2.003, 7.126, 10.199], [-0.005, 4.346, 11.88], [-0.005, 10.013, 11.88], [-0.008, 1.526, 12.569], [-0.001, 7.191, 12.57], [1.999, 4.354, 13.764], [-2.01, 4.353, 13.765], [-2.008, 7.112, 14.445], [1.998, 7.113, 14.449], [-0.005, 8.587, 15.108], [-0.005, 2.919, 15.108], [-0.005, 5.743, 15.948], [-0.006, 11.41, 15.947], [1.998, 8.561, 17.016], [-2.009, 8.561, 17.016], [1.998, 5.774, 17.887], [-2.009, 5.775, 17.888], [-0.006, 9.941, 18.45], [-0.006, 4.274, 18.448], [-0.004, 7.158, 19.3], [-0.007, 1.492, 19.298], [-2.008, 4.312, 20.386], [1.997, 4.316, 20.387], [1.997, 7.102, 21.248], [-2.009, 7.114, 21.242], [-0.01, 8.622, 21.825], [-0.002, 2.952, 21.825], [-0.02, 5.723, 22.678], [0.012, 11.386, 22.661], [1.995, 8.588, 23.731], [-2.009, 8.571, 23.752], [2.007, 5.717, 24.555], [-2.018, 5.769, 24.616]]}}], "notes_on_the_results": {"notes": ["in cell 1 the two interfaces together are rich in the semiconductor's anions, as the search could choose among a face's endings and add atoms; a real contact with fewer to draw on could have another barrier", "at electron barriers under 0.22 eV the Fermi level is inside r²SCAN's own conduction band, whose electrons may hold the barrier up", "a negative interface energy may mean that the two crystals gain by reacting, or may come from where a free chemical potential was put in its range. The barrier is that of the arrangements found, and another search could give a different one", "the search could add or remove atoms at the chemical potentials given, as if from a reservoir, and the interface energy includes what that gained; had the two crystals been their only source, with pure elements left over, the same cells would give 0.96 J/m², or less if those elements reacted in turn", "the calculated gap is 0.2 to 0.4 eV narrower than the measured one"]}, "run_times": ["structure search with the learned potential PET-MAD, 3 runs (81 to 123 atoms): 277 to 593 s each on 16 vCPUs (AMD EPYC, Intel Xeon).", "r²SCAN relaxation in our DFT code (91 atoms): 91 s on 16 vCPUs (Intel Xeon).", "r²SCAN single point in our DFT code (91 atoms): 469 s on 16 vCPUs (AMD EPYC)."]}